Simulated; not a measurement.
{"formula": "C6H2F4", "space_group": "C2/c", "property": "spin–orbit splittings at the band edges", "method": {"name": "r²SCAN with spin–orbit coupling", "program": "dft", "known_error": "In our tests on 11 semiconductors with no atom heavier than tellurium, r²SCAN's split-off energies were typically 5% under the measured ones (in Carrier and Wei, arXiv:cond-mat/0403409), while its gaps are usually too narrow, and its spin splittings have had only one test against measurement (Sakano et al., arXiv:1205.3005)."}, "notes": ["The bands, and so the gap, were made self-consistent with spin–orbit coupling, with no atom moved.", "The crystal has an inversion, which with time reversal keeps every level twofold, so no band's spins are split.", "Coordinates of k are in the reciprocal axes of the conventional cell.", "The remaining notes are on the crystal's structure and ground state.", "In a crystal of molecules, the gap in r²SCAN+rVV10 was typically 35 to 45% narrower than by G₀W₀ in our tests."], "values": {"r²SCAN_gap_without_the_coupling_eV": 4.01, "r²SCAN_gap_with_the_coupling_eV": 4.02, "valence_top_at": "near k = (0, 0.5, 0)", "conduction_bottom_at": "zone-boundary point k = (1, 0, 0)", "valence_spin_splitting_meV": 0, "valence_spin_splitting_coefficient_α_eV_Å": 0, "conduction_spin_splitting_meV": 0, "conduction_spin_splitting_coefficient_α_eV_Å": 0}, "structure": {"cell": {"a": 18.313, "b": 6.881, "c": 8.834, "beta": 113.84}, "sites": [["C", "8f", 0.0771, 0.2049, 0.2112], ["C", "8f", 0.0946, 0.3909, 0.2771], ["C", "8f", 0.1075, 0.0429, 0.3087], ["C", "8f", 0.1433, 0.4148, 0.4431], ["C", "8f", 0.1565, 0.0671, 0.4757], ["C", "8f", 0.1734, 0.2519, 0.5412], ["H", "8f", 0.0923, 0.1005, 0.7547], ["H", "8f", 0.1814, 0.0565, 0.0555], ["F", "8f", 0.0293, 0.1889, 0.0506], ["F", "8f", 0.064, 0.4539, 0.6822], ["F", "8f", 0.1607, 0.4069, 0.0066], ["F", "8f", 0.2199, 0.2795, 0.7021]], "relaxed_in": "r²SCAN+rVV10", "starting_structure": "a measured one from the Crystallography Open Database"}, "ground_state": {"method": "r²SCAN+rVV10", "program": "dft", "energy_above_hull_meV_per_atom": 332, "magnetic_order": "none"}, "notes_on_the_results": {"notes": ["Without the coupling, neither edge is a threefold level that lies clear of the other bands, so no split-off energy is given.", "The remaining notes are on the crystal's structure and ground state.", "Its volume ends 8% smaller than in the measured structure from which it began. The calculation leaves out thermal and zero-point expansion.", "Another structure of this formula, a measured one (COD 7212333) in space group P2_1/c, made of separate C₆H₂F₄ molecules whose atoms are bonded differently, lies 10 meV per atom below the crystal."]}, "run_times": {"this_property": ["r²SCAN single point, 2 runs (48 atoms): 15 s (100 k-points) and 34 s (24 k-points) on 16 vCPUs (Intel Xeon).", "r²SCAN single point with band energies, 2 runs (48 atoms, 24 k-points): 18 s (bands at 29 k-points) and 21 s (bands at 63 k-points) on 16 vCPUs (Intel Xeon).", "r²SCAN+SOC single point with band energies (48 atoms, 24 k-points, with a search for the band edges over many further k-points): 27 s on 16 vCPUs (Intel Xeon).", "Together these used 31 vCPU-minutes."]}}